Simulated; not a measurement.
{"formula": "Mn(PO4)F", "space_group": "P-1", "property": "lattice thermal conductivity", "of": {"temperature_K": 300}, "method": {"name": "the phonons' Boltzmann equation with three-phonon, four-phonon and isotope scattering but none by spins, and wave-like tunnelling between branches, on forces from r²SCAN+U", "program": "The DFT code, phono3py 4.13 and FourPhonon 1.3, with our own scripts for the force constants", "known_error": "In our test of r²SCAN near 300 K on 44 crystals that are bonded in three dimensions, it lay typically 13% above single crystals' measured values and 50% above polycrystals', and one in ten was off by a factor of 2. None of those was a metal or a magnet, or held hydrogen."}, "notes": ["The conductivity is a mean over directions, for the perfect lattice as it is at 0 K, whether or not that survives to this temperature.", "The force constants were fitted to the forces in 142 randomly displaced supercells, with Born charges found by perturbation theory with PBEsol+U, on the crystal as relaxed in that, with a U of 3.9 eV on Mn.", "The forces are those of the ferromagnetic state that was calculated, at 0 K. Heat that the spins carry is left out, and so is their scattering of phonons. That scattering would lower the lattice's part, above all where the spins are disordered. In our test at 300 K, MnF₂, MnO and MnTe, and NiO and Fe₂O₃ with a U, came out at 0.7 to 1.4 times their measured conductivities, but Cr₂O₃ at 3.4 times.", "The strongest bonds set the cubic forces' share, which says little of a loosely held atom.", "The carriers' medians are weighted by the heat that each mode carries, and that of the free path needn't be the product of the other two. These medians follow whichever modes still carry the heat, so more scattering can raise them.", "Branches are counted from the lowest at each wavevector.", "The phonons' mesh has 567 wavevectors, and a listed mode's share of the heat is that of all its equivalent wavevectors together. The modes nearest Γ also stand for the longer waves that the mesh misses, so their shares, and those of the lowest frequencies, depend on the mesh.", "Tunnelling between branches is in the conductivity, and is left out of the shares of the heat and of the medians.", "The crystal is taken as perfectly ordered, and any mixing of its elements on one kind of site, as in a solid solution, would usually lower the conductivity, and greatly if their masses differ widely.", "An element's sites are numbered in the order in which the structure lists them.", "The heat capacity and the diffusivity too are the vibrations' alone.", "Wavevectors q are in the reciprocal axes of the conventional cell.", "The remaining notes are on the crystal's structure and ground state.", "In our tests on oxides, the gap in r²SCAN with a U missed measured ones by 0.5 eV on average, and was about as often too wide as too narrow.", "r²SCAN+U can choose the wrong magnetic order, or give one to a crystal that really has none."], "values": {"conductivity_W_per_m_K": 13, "conductivity_by_axis_W_per_m_K": {"a": 12, "b": 13, "c": 14}, "principal_conductivities_W_per_m_K": [10, 14, 15], "isotopically_pure_conductivity_W_per_m_K": 13, "conductivity_in_100_nm_grains_W_per_m_K": 8.4, "conductivity_by_axis_within_one_100_nm_grain_W_per_m_K": {"a": 7.9, "b": 8.3, "c": 8.9}, "frequency_below_which_heat_is_carried_in_100_nm_grains_cm-1": {"50%": 111, "90%": 322}, "percent_of_heat_by_the_lowest_three_branches_in_100_nm_grains": 65, "lattice_thermal_diffusivity_mm2_per_s": 5.3, "isochoric_heat_capacity_MJ_per_m3_K": 2.45, "heat_carriers": {"median_free_path_nm": 45, "median_speed_km_per_s": 3.8, "median_lifetime_ps": 10, "percent_of_heat_capacity_that_carries_half_the_heat": 1.4}, "frequency_below_which_heat_is_carried_cm-1": {"50%": 89, "90%": 251}, "percent_of_heat_by_frequency_cm-1": {"0 to 50": 15, "50 to 100": 44, "100 to 150": 19, "150 to 200": 9, "200 to 250": 4, "250 to 300": 3, "300 to 350": 2, "350 to 400": 2, "over 400": 3}, "percent_of_heat_by_branch": {"1": 24, "2": 30, "3": 22, "4": 5, "5": 3, "6": 1, "7 to 42": 15}, "modes_that_carry_the_most_heat": [{"branch": 3, "at": "q = (0, 0, 1/7)", "equivalent_wavevectors": 2, "frequency_cm-1": 54, "speed_km_per_s": 6.9, "lifetime_ps": 36, "percent_of_heat": 2.2}, {"branch": 3, "at": "q = (1/9, 0, 0)", "equivalent_wavevectors": 2, "frequency_cm-1": 53, "speed_km_per_s": 6.6, "lifetime_ps": 34, "percent_of_heat": 2.0}, {"branch": 3, "at": "q = (0, 1/9, −1/7)", "equivalent_wavevectors": 2, "frequency_cm-1": 72, "speed_km_per_s": 8.1, "lifetime_ps": 18, "percent_of_heat": 1.6}, {"branch": 2, "at": "q = (0, 0, 1/7)", "equivalent_wavevectors": 2, "frequency_cm-1": 40, "speed_km_per_s": 5.5, "lifetime_ps": 41, "percent_of_heat": 1.6}, {"branch": 2, "at": "q = (0, 1/9, −1/7)", "equivalent_wavevectors": 2, "frequency_cm-1": 34, "speed_km_per_s": 3.8, "lifetime_ps": 67, "percent_of_heat": 1.3}, {"branch": 3, "at": "q = (0, 1/9, 0)", "equivalent_wavevectors": 2, "frequency_cm-1": 54, "speed_km_per_s": 6.5, "lifetime_ps": 23, "percent_of_heat": 1.3}, {"branch": 2, "at": "q = (0, 1/9, 0)", "equivalent_wavevectors": 2, "frequency_cm-1": 40, "speed_km_per_s": 5.2, "lifetime_ps": 34, "percent_of_heat": 1.3}, {"branch": 1, "at": "q = (1/9, 0, 0)", "equivalent_wavevectors": 2, "frequency_cm-1": 24, "speed_km_per_s": 4.1, "lifetime_ps": 54, "percent_of_heat": 1.2}], "heat_capacity_weighted_anharmonic_linewidth_percent_of_frequency": 1.1, "cubic_forces_at_classical_thermal_displacements_percent_of_harmonic": 14, "four_phonon_percent_of_heat_carrying_phonons_scattering": 8, "tunnelling_percent_of_conductivity": 3}, "structure": {"cell": {"a": 5.014, "b": 5.062, "c": 7.04, "alpha": 109.58, "beta": 106.96, "gamma": 97.06}, "sites": [["Mn", "1a", 0, 0, 0], ["Mn", "1h", 0.5, 0.5, 0.5], ["P", "2i", 0.0599, 0.3805, 0.7364], ["O", "2i", 0.1458, 0.1658, 0.8395], ["O", "2i", 0.1617, 0.6906, 0.9088], ["O", "2i", 0.2051, 0.3467, 0.569], ["O", "2i", 0.2687, 0.7052, 0.3782], ["F", "2i", 0.3537, 0.183, 0.2323]], "relaxed_in": "r²SCAN+U (U = 1.7 eV on Mn)", "starting_structure": "a calculated one from the Materials Project"}, "ground_state": {"method": "r²SCAN+U", "program": "dft", "energy_above_hull_meV_per_atom": 31, "magnetic_order": "ferromagnetic"}, "notes_on_the_results": {"notes": ["The direction of the lowest principal value lies 39° from a.", "The conductivity would be 10% higher without four-phonon scattering, and 1% lower in the relaxation-time approximation.", "Our own correction for the longest sound waves, which phono3py's mesh samples poorly, gives 12% of the conductivity.", "The grains' walls are taken to scatter every phonon. The conductivity in grains includes 0.35 W/(m K) of tunnelling, which was calculated again with the walls' scattering added to the modes' widths. The values by axis within one grain include tunnelling.", "By the fitted force constants, the lowest optical mode at Γ is 121 cm⁻¹, with 75% of its kinetic energy on O (35% on O2 and 32% on O1) and 15% on F; and the lowest mode of the waves that double the cell, at q = (1/2, 0, 1/2), is 81 cm⁻¹, with 41% of its kinetic energy on Mn (26% on Mn1 and 15% on Mn2), 38% on O (13% on O2 and 12% on O4) and 12% on F. A mode can be low because its atoms are heavy, so these shares needn't show which atom is held most loosely.", "A separate calculation of its harmonic spectrum, by frozen waves, found no imaginary mode at its own wavevectors."]}, "run_times": {"this_property": ["Drawing of randomly displaced supercells: 3 s on 4 vCPUs (AMD EPYC).", "r²SCAN+U single point, 146 runs (spin-polarised): from 9 s (42 atoms, 16 k-points) to 2.1 min (70 atoms, 36 k-points) on 16 vCPUs, summing to 63 min.", "PBEsol+U single point, 12 runs (14 atoms, spin-polarised): from 10 s (45 k-points, light settings) to 24 s (72 k-points) on 4 vCPUs (AMD EPYC), summing to 3.4 min.", "PBEsol+U single point, 2 runs (14 atoms, spin-polarised): 18 s (360 k-points) and 18 s (280 k-points) on 16 vCPUs (AMD EPYC).", "PBEsol+U search for the lowest filling of the orbitals, 2 runs (14 atoms, 18 k-points, spin-polarised, light settings): 8 to 10 s each on 4 vCPUs (AMD EPYC).", "PBEsol+U relaxation (14 atoms, 140 k-points, spin-polarised, 6 steps): 28 s on 16 vCPUs (AMD EPYC).", "PBEsol+U single point with band energies, 3 runs (14 atoms, 280 k-points, spin-polarised): from 16 s (bands at 15 k-points) to 23 s (bands at 429 k-points) on 16 vCPUs (AMD EPYC), summing to 57 s.", "PBEsol+U DFPT permittivity and Born charges with their ground state (14 atoms, 280 k-points, further k-points of its own for the field's response, spin-polarised): 2.1 min on 16 vCPUs (Intel Xeon).", "phono3py and FourPhonon, phonon Boltzmann transport with three-phonon scattering and randomly sampled four-phonon processes, after a fit of force constants to given forces (14 atoms, 567 three-phonon q-points): 7.5 min on 16 vCPUs (Intel Xeon).", "Together these used 20 vCPU-hours."]}}